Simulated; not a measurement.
{"formula": "BaDy2NiO5", "space_group": "Immm", "property": "surface energy and band edges", "of": {"face": "(0 1 0)", "termination": "2 O, with BaDy2NiO at 1.38 Å beneath it as cut"}, "method": {"name": "r²SCAN+U (U = 2.4 eV on Ni) on a slab, with HSE06 for the band edges that are marked so", "program": "our DFT code", "known_error": "Magnets with a gap are untested, and on ten faces of other crystals ionisation energies were on average 0.8 eV too low in r²SCAN and 0.4 eV off in HSE06, and up to 1.7 and 1.1 too low. No slab in those tests had a U."}, "notes": ["The slab was started in the crystal's magnetic order, and no other was tried at the face.", "The band edges are the crystal's own, and leave out the face's states in the gap.", "The moments are sizes, for each element's outermost atoms, however deep those lie. Each is within a sphere whose radius is about 0.4 of its atom's shortest bond, so a change in that bond at the face changes the value by that alone.", "The cut parts a slightly buckled plane of atoms, and a face that ends in the whole plane can have very different values.", "The cut breaks 23.4 Ba–O (2.88 to 2.94 Å) and 9.4 Dy–O (2.24 Å) bonds per nm², for the two new faces together.", "With a U, the d or f electrons at a face may have several states, and no other was sought.", "The band edges leave out the 4f levels of Dy, which may really lie in the gap and set the ionisation energy or the affinity.", "The slab is bare and stoichiometric. A learned potential (PET-OMat) chose its cut and starting positions, from which r²SCAN+U relaxed it, with its middle held. A reconstruction may have been missed.", "The remaining notes are on the crystal's structure and ground state.", "Dy is calculated as trivalent, with its 4f electrons held in the core, so their moment and levels are left out. Its PAW file is pslibrary's, regenerated with an added f projector that was set by agreement with VASP.", "In our tests on oxides of divalent Mn or Ni, the gap in r²SCAN with a U was mostly too narrow, by up to 1.8 eV.", "r²SCAN+U can choose the wrong magnetic order, or give one to a crystal that really has none."], "caution": "Some of these results are doubtful; see the notes after them.", "structure": {"cell": {"a": 3.765, "b": 5.754, "c": 11.338}, "sites": [["Ba", "2a", 0, 0, 0], ["Dy", "4j", 0.5, 0, 0.2971], ["Ni", "2c", 0.5, 0.5, 0], ["O", "2d", 0.5, 0, 0.5], ["O", "8l", 0, 0.2399, 0.3505]], "relaxed_in": "r²SCAN+U (U = 2.4 eV on Ni)", "starting_structure": "a measured one from the Crystallography Open Database", "slab": {"atoms": 108, "thickness_A": 17.3, "surface_cell": {"a": 7.53, "b": 11.95, "gamma": 71.6}}}, "values": {"surface_energy_J_per_m2": 1.1, "ionisation_energy_eV": 5.55, "electron_affinity_eV": 2.86, "ionisation_energy_hse06_eV": 6.18, "electron_affinity_hse06_eV": 2.55, "gap_at_face_eV": 2.47, "empty_surface_states_below_conduction_bottom_eV": 0.23, "tensile_surface_stress_averaged_over_directions_N_per_m": 2.0, "outer_atoms_move_out_from_slab_middle_A": {"O": -0.52}, "moment_within_spheres_of_topmost_atoms_μB": {"Ni": 1.57}, "their_moment_within_spheres_in_the_crystal_μB": {"Ni": 1.6}}, "ground_state": {"method": "r²SCAN+U", "program": "our DFT code", "energy_above_hull_meV_per_atom": 5, "magnetic_order_without_4f_moments": "antiferromagnetic"}, "notes_on_the_results": {"notes": ["Relaxing moves O atoms by up to 1.6 Å, so the values are of a face that has rearranged, and may no longer end as it was cut."]}, "run_times": {"this_property": ["The learned potential PET-OMat, first guess at the structure, which DFT may not use (18 atoms): 12 s on 4 vCPUs (AMD EPYC).", "The learned potential PET-OMat, screening and relaxations of candidate slabs, 5 runs: from 9 s (at most 96 atoms) to 12 min (at most 96 atoms, 11 faces) on 16 vCPUs (AMD EPYC), summing to 21 min.", "Our DFT code, r²SCAN+U relaxation in a fixed cell, 6 runs (spin-polarised, cell with vacuum): from 42 s (36 atoms, 9 k-points, 6 steps) to 4.3 min (108 atoms, 6 k-points, 6 steps) on 16 vCPUs, summing to 11 min.", "Our DFT code, r²SCAN+U single point, 11 runs (spin-polarised): from 12 s (36 atoms, 4 k-points, cell with vacuum) to 2.5 min (162 atoms, 4 k-points, cell with vacuum) on 16 vCPUs, summing to 10 min.", "Our DFT code, r²SCAN+U single point (18 atoms, 60 k-points, spin-polarised): 50 s on 4 vCPUs (Intel Xeon).", "Our DFT code, r²SCAN+U single point with band energies, 3 runs (spin-polarised, cell with vacuum): from 89 s (54 atoms, 12 k-points, bands at 20 k-points) to 6.9 min (162 atoms, 4 k-points, bands at 13 k-points) on 16 vCPUs (AMD EPYC), summing to 12 min.", "Our DFT code, r²SCAN+U single point with band energies (18 atoms, 30 k-points, bands at 1 k-point, spin-polarised): 21 s on 4 vCPUs (Intel Xeon).", "Our DFT code, HSE06 single point with band energies (18 atoms, 30 k-points, bands at 2 k-points, spin-polarised): 2.6 min on 16 vCPUs (AMD EPYC).", "Our DFT code, HSE06 single point, 2 runs (spin-polarised, cell with vacuum): 76 min (72 atoms, 4 k-points) and 3.3 h (108 atoms, 3 k-points) on 32 vCPUs.", "Our DFT code, HSE06 single point (36 atoms, 4 k-points, spin-polarised, cell with vacuum): 23 min on 16 vCPUs (Intel Xeon).", "Together these used 167 vCPU-hours.", "These runs were for 3 cuts of its faces together."]}}